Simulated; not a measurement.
{"material": "amorphous Si₅₅Zn₃₄P₁₁ oxide", "family": "silicate glasses and oxynitrides", "design": {"base": "Si", "second": "Zn", "second_percent": 34, "third": "P", "third_percent": 11, "fourth": null, "fourth_percent": 0, "nitrogen": 0}, "nominal_atomic_percent": {"O": 63.17, "P": 4.05, "Si": 20.26, "Zn": 12.52}, "method": "One cell of this glass, which learned potentials quenched from the melt and DFT then relaxed. One cell's values scatter about the glass's. Springs kept the hot anions from pairing. So fast a quench leaves more disorder than a real glass has, and the composition may really crystallise or unmix. VASP then calculated the cells in r²SCAN+rVV10 at one k-point, without spin. A cell counts as relaxed if no force is over 0.15 eV/Å. A learned potential proposes how the ions follow a strain or a field, and directions in which it slides are pinned. That can leave one cell's modulus a fifth too high. The moduli are Voigt's averages, an upper bound. Neighbours are counted within 1.32 times the cation's usual distance to its three nearest anions, and their means are over the cations. The mean bond length averages each kind of bond's median. The formation energy is from the elements' crystals and molecules, whose runs had their own cutoff and k-meshes, with no correction. The electrons' responses are plain r²SCAN's. The spectrum is of independent electrons on a finer mesh, with the empty bands raised by HSE06's shift. Tauc's line is fitted where α is 30,000 to 200,000 per cm, and no gap is given where it ends well below the cells' lowest transitions. The index is at 633 nm, from ε∞ in a finite field, with that spectrum's dispersion.", "check_against_measurements": {"summary": "Against measurements on dense films and bulk glasses of oxides and oxynitrides, this method's mean error, and its root-mean-square error in a change, were: density 1% low and 5% (45 cases); Young's modulus 18% low and 21% (29 cases); index 1% high and 3% (34 cases); dielectric constant κ 3% low and 37% (76 cases); Tauc gap 13% low and 23% (31 cases, and 1 with no value). Over amorphous materials of all sorts, they were 1% high and 2% for 50 bond lengths, and 1% high and 13% for 53 coordination numbers. No formation energy or thermal conductivity was compared.", "properties": {"density": {"bar": "met", "least_change_taken_as_resolved": "12%"}, "Young's modulus": {"bar": "missed, with an error in a change of 21% (23% among films), against a bar of 11% and 64% for predicting no change", "least_change_taken_as_resolved": "26%"}, "refractive index": {"bar": "missed, with an error in a change of 4.1% among films, against a bar of 3.5% and 19% for predicting no change", "least_change_taken_as_resolved": "7%"}, "dielectric constant κ": {"bar": "missed, with an error in a change of 37% (45% among films), against a bar of 15% and 90% for predicting no change", "least_change_taken_as_resolved": "57%"}, "Tauc gap": {"bar": "missed, with an error in a change of 23%, against a bar of 9% and 39% for predicting no change", "least_change_taken_as_resolved": "26%"}, "mean bond length": {"bar": "missed, with an error in a change of 2.7% among films, against a bar of 2% and 22% for predicting no change", "least_change_taken_as_resolved": "4%"}, "mean coordination number": {"bar": "missed, with an error in a change of 13% (15% among films), against a bar of 10% and 69% for predicting no change", "least_change_taken_as_resolved": "17%"}}}, "atoms_in_the_cell": {"O": 62, "P": 4, "Si": 20, "Zn": 12}, "density_g_per_cm3": 2.851, "youngs_modulus_gpa": 50.205, "mean_coordination": 3.917, "mean_bond_length_angstrom": 1.717, "formation_energy_ev_per_atom": -2.532, "bulk_modulus_gpa": 31.042, "shear_modulus_gpa": 20.401, "failures": [], "structure_from_the_learned_potential": {"cubic_cell_side_angstrom": 11.341, "positions_angstrom": {"O": [[10.497, 9.286, 2.52], [7.493, 6.197, 10.352], [2.674, 0.577, 4.469], [9.566, 8.78, 4.936], [6.682, 0.888, 4.706], [2.949, 5.746, 8.998], [6.342, 0.983, 9.496], [4.214, 10.211, 5.558], [6.924, 8.787, 5.432], [7.373, 11.07, 6.853], [8.532, 10.647, 9.1], [0.633, 4.891, 9.187], [5.283, 5.498, 0.288], [0.099, 6.663, 1.377], [2.52, 3.316, 9.474], [2.375, 7.872, 10.455], [1.454, 0.94, 8.764], [1.743, 10.526, 6.263], [6.184, 9.29, 8.317], [9.717, 4.288, 5.607], [5.514, 9.59, 2.872], [10.081, 0.622, 10.819], [5.637, 3.572, 9.248], [7.193, 2.351, 0.19], [3.738, 9.93, 11.336], [10.259, 2.373, 4.007], [9.698, 9.265, 11.009], [3.298, 0.196, 2.004], [6.246, 2.095, 7.09], [7.742, 11.066, 0.124], [8.016, 4.688, 7.568], [0.808, 0.465, 2.591], [8.289, 6.618, 5.797], [8.69, 1.916, 6.098], [0.977, 7.355, 8.399], [3.354, 7.725, 1.518], [8.614, 8.758, 7.42], [2.983, 1.105, 10.866], [5.366, 0.531, 0.575], [6.394, 7.758, 1.03], [7.948, 8.605, 2.86], [4.275, 3.097, 1.135], [2.107, 5.031, 11.263], [4.045, 1.574, 8.447], [9.253, 4.162, 10.3], [5.608, 7.173, 3.581], [10.48, 4.593, 2.558], [5.736, 6.749, 7.379], [10.012, 2.348, 1.439], [11.3, 2.223, 6.415], [5.337, 7.469, 9.935], [1.352, 9.381, 0.972], [9.085, 5.973, 0.969], [10.143, 6.612, 9.934], [3.647, 8.154, 8.128], [8.048, 3.442, 2.927], [9.752, 6.815, 3.225], [4.812, 2.858, 3.6], [2.458, 2.614, 2.792], [10.329, 6.064, 7.356], [3.49, 4.869, 2.776], [2.397, 9.417, 4.065]], "P": [[2.053, 4.719, 9.808], [10.252, 5.993, 2.009], [3.843, 3.411, 2.561], [2.785, 10.504, 5.178]], "Si": [[11.144, 6.257, 8.704], [2.723, 8.746, 0.418], [2.703, 1.652, 9.359], [7.273, 1.198, 6.199], [6.404, 8.252, 2.58], [10.043, 2.68, 5.593], [2.503, 7.36, 8.95], [9.457, 8.439, 3.359], [9.097, 10.661, 10.621], [9.604, 3.155, 2.761], [2.287, 1.021, 2.941], [9.021, 5.659, 10.667], [6.684, 0.877, 11.093], [5.266, 7.962, 8.396], [6.154, 6.754, 11.138], [3.834, 0.13, 0.487], [7.644, 9.953, 7.978], [8.381, 8.264, 5.912], [5.579, 2.081, 8.562], [9.058, 5.361, 6.609]], "Zn": [[3.471, 5.792, 1.106], [5.974, 10.394, 4.642], [6.633, 2.432, 3.504], [0.934, 9.828, 2.84], [5.739, 3.648, 11.315], [6.408, 5.078, 8.336], [6.019, 7.03, 5.449], [11.013, 8.439, 0.616], [11.027, 0.766, 1.116], [9.141, 2.474, 11.059], [3.91, 8.462, 3.214], [0.928, 0.794, 7.0]]}}, "structure_relaxed_by_dft": {"cubic_cell_side_angstrom": 11.277, "positions_angstrom": {"O": [[10.457, 9.267, 2.484], [7.435, 6.145, 10.279], [2.67, 0.54, 4.507], [9.513, 8.735, 4.904], [6.627, 0.906, 4.662], [2.91, 5.713, 8.909], [6.255, 0.943, 9.485], [4.212, 10.111, 5.561], [6.865, 8.718, 5.382], [7.347, 10.987, 6.781], [8.478, 10.603, 9.042], [0.595, 4.886, 9.096], [5.232, 5.468, 0.298], [0.143, 6.617, 1.336], [2.433, 3.281, 9.337], [2.374, 7.857, 10.356], [1.43, 0.834, 8.79], [1.748, 10.394, 6.279], [6.138, 9.237, 8.266], [9.704, 4.252, 5.575], [5.477, 9.542, 2.843], [10.057, 0.594, 10.763], [5.57, 3.531, 9.23], [7.19, 2.358, 0.181], [3.751, 9.92, 11.264], [10.209, 2.339, 3.976], [9.619, 9.17, 10.936], [3.27, 0.219, 2.032], [6.212, 2.069, 7.071], [7.715, 10.995, 0.148], [7.934, 4.628, 7.494], [0.796, 0.477, 2.636], [8.217, 6.552, 5.715], [8.643, 1.912, 6.065], [0.948, 7.349, 8.311], [3.32, 7.699, 1.481], [8.555, 8.675, 7.379], [3.027, 1.179, 10.84], [5.371, 0.568, 0.677], [6.358, 7.756, 0.967], [7.921, 8.558, 2.804], [4.293, 3.089, 1.266], [2.081, 4.959, 11.163], [3.99, 1.539, 8.37], [9.227, 4.141, 10.194], [5.589, 7.102, 3.502], [10.474, 4.567, 2.539], [5.704, 6.686, 7.307], [9.959, 2.336, 1.419], [11.261, 2.149, 6.384], [5.264, 7.396, 9.841], [1.35, 9.388, 0.924], [9.054, 5.918, 0.963], [10.075, 6.614, 9.878], [3.612, 8.117, 8.011], [8.016, 3.487, 2.921], [9.747, 6.79, 3.19], [4.798, 3.024, 3.733], [2.465, 2.626, 2.901], [10.218, 6.071, 7.298], [3.394, 4.914, 2.787], [2.397, 9.33, 4.064]], "P": [[2.012, 4.685, 9.704], [10.235, 5.959, 1.982], [3.813, 3.466, 2.658], [2.783, 10.396, 5.193]], "Si": [[11.053, 6.26, 8.631], [2.722, 8.736, 0.38], [2.671, 1.622, 9.316], [7.229, 1.191, 6.156], [6.375, 8.214, 2.527], [10.01, 2.641, 5.564], [2.476, 7.337, 8.851], [9.422, 8.41, 3.321], [9.051, 10.584, 10.56], [9.565, 3.152, 2.742], [2.273, 1.031, 2.996], [8.969, 5.63, 10.593], [6.66, 0.877, 11.07], [5.222, 7.907, 8.305], [6.093, 6.716, 11.053], [3.841, 0.171, 0.526], [7.599, 9.887, 7.927], [8.321, 8.198, 5.862], [5.52, 2.046, 8.532], [8.984, 5.311, 6.549]], "Zn": [[3.398, 5.77, 1.076], [5.943, 10.34, 4.609], [6.588, 2.492, 3.509], [0.97, 9.765, 2.818], [5.698, 3.616, 0.023], [6.349, 5.03, 8.31], [5.993, 6.93, 5.374], [10.979, 8.39, 0.576], [10.961, 0.739, 1.151], [9.133, 2.453, 10.95], [3.893, 8.375, 3.193], [0.916, 0.714, 7.013]]}}, "run_times": ["melt and quench on the learned potential PET-MAD-S 1.6 (with VASP's single points, to correct its pressure), 6 runs (98 to 100 atoms): 5,337 to 7,757 s each on 4 vCPUs (AMD EPYC).", "r²SCAN+rVV10 relaxation in VASP, 6 runs (98 to 100 atoms): 488 to 1,727 s each on 16 vCPUs (AMD EPYC, Intel Xeon).", "r²SCAN response to a field in VASP, 4 runs (98 to 100 atoms): 1,098 to 2,400 s each on 16 vCPUs (AMD EPYC, Intel Xeon).", "r²SCAN+rVV10 force constants in VASP, 4 runs (98 to 100 atoms): 1,006 to 1,727 s each on 16 vCPUs (AMD EPYC, Intel Xeon).", "r²SCAN+rVV10 elastic constants in VASP, 5 runs (98 to 100 atoms): 1,805 to 2,602 s each on 16 vCPUs (AMD EPYC, Intel Xeon).", "HSE06 levels in VASP, 4 runs (98 to 100 atoms): 129 to 220 s each on 16 vCPUs (AMD EPYC, Intel Xeon).", "r²SCAN optical spectrum in VASP, 4 runs (98 to 100 atoms): 521 to 713 s each on 16 vCPUs (AMD EPYC, Intel Xeon).", "r²SCAN response to a field in VASP (again, by damped steps, as the Born charges had missed their sum rule), 2 runs (98 to 100 atoms): 1,378 to 2,626 s each on 16 vCPUs (AMD EPYC, Intel Xeon).", "r²SCAN+rVV10 elastic constants in VASP, with no result: 2,185 s on 16 vCPUs (Intel Xeon)."]}